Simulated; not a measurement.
{"formula": "Ta3WMo4", "space_group": "P4/mmm", "property": "electric field gradients and quadrupole couplings", "method": {"name": "r²SCAN", "program": "dft", "known_error": "In our tests on 74 crystals, 83 quadrupole couplings of various elements lay typically 10% from the measured ones, and within 25% four times in five, though small ones can be far off."}, "notes": ["The gradients are for atoms at rest. Vzz is the tensor's principal value of largest size. A coupling is the size of eQVzz/h, for the isotope's tabulated quadrupole moment Q (Stone, IAEA, INDC(NDS)-0833, 2021). A site's number counts its element's sites in the structure's order.", "Spin–orbit coupling is left out, which can move the gradients at and beside Ta and W. In our tests it moved some heavy elements' by next to nothing, and Bi's in Bi₂Se₃ by over half.", "We haven't compared a gradient at W with measurement, so the known error doesn't cover it."], "caution": "Some of these results are doubtful; see the notes after them.", "values": {"sites": {"Ta1": {"Vzz_1e21_V_per_m2": null}, "Ta2": {"Vzz_1e21_V_per_m2": 1.97, "asymmetry": 0.0, "isotope": "181Ta", "quadrupole_coupling_size_MHz": 151, "highest_NQR_line_MHz": 32.4}, "W": {"Vzz_1e21_V_per_m2": -4.47, "asymmetry": 0.0}, "Mo1": {"Vzz_1e21_V_per_m2": 0.83, "asymmetry": 0.0, "Vzz_axis": "along c", "isotope": "95Mo", "quadrupole_coupling_size_MHz": 0.444, "highest_NQR_line_MHz": 0.133}, "Mo2": {"Vzz_1e21_V_per_m2": -0.56, "asymmetry": 0.0, "Vzz_axis": "along c", "isotope": "95Mo", "quadrupole_coupling_size_MHz": 0.298, "highest_NQR_line_MHz": 0.089}}}, "structure": {"cell": {"a": 3.2, "c": 12.82}, "sites": [["Ta", "1a", 0, 0, 0], ["Ta", "2g", 0, 0, 0.2512], ["W", "1b", 0, 0, 0.5], ["Mo", "2h", 0.5, 0.5, 0.1265], ["Mo", "2h", 0.5, 0.5, 0.379]], "relaxed_in": "r²SCAN", "starting_structure": "a calculated one from the Alexandria database"}, "ground_state": {"method": "r²SCAN", "program": "dft", "energy_above_hull_meV_per_atom": 14, "magnetic_order": "none"}, "notes_on_the_results": {"notes": ["In 10²¹ V/m², Vzz comes out as −0.64 (asymmetry 0.00) at Ta1. That isn't given as a value, since it changes much with the k-points.", "By Löwdin's projections, Mo1's d orbitals hold 5.41 electrons, and dxy + dx²−y² − (dxz + dyz)/2 − dz² is 0.00, with z along the axis of Vzz; Mo2's d orbitals hold 5.35 electrons, and dxy + dx²−y² − (dxz + dyz)/2 − dz² is 0.00, with z along the axis of Vzz. These counts move charge from anions to cations, so they compare only between sites with like neighbours, and to about 0.03 electron. A positive imbalance makes Vzz more positive, but uneven p orbitals, which aren't counted, often outweigh it.", "At Ta2 and W, a coarser mesh of k-points may change the gradient by up to a quarter, or by 0.04 × 10²¹ V/m² where it is small."]}, "run_times": {"this_property": ["r²SCAN single point with electric field gradients (8 atoms, 3,240 k-points): 15 s on 16 vCPUs (AMD EPYC).", "r²SCAN single point with electric field gradients (8 atoms, 1,452 k-points): 22 s on 4 vCPUs (AMD EPYC).", "r²SCAN single point (8 atoms, 676 k-points): 16 s on 4 vCPUs (AMD EPYC).", "Together these used 6.5 vCPU-minutes."]}}